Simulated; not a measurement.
{"formula": "BaMg2Se3", "space_group": "Immm", "property": "quasiparticle band gap", "method": {"name": "G₀W₀ from r²SCAN, without phonons or spin–orbit coupling, but for the values that name the coupling", "program": "dft", "known_error": "In our tests on 44 semiconductors without heavy atoms, none an oxide, G₀W₀ from r²SCAN missed the measured band gap by 0.15 eV on average, and was more often too wide."}, "notes": ["For the gap with spin–orbit coupling, each band edge is moved as the coupling moves it in r²SCAN.", "Excitons absorb light below this gap: by some tens of meV in a covalent semiconductor, by up to several tenths of an eV in an oxide, and by 1 to 4 eV where molecular ions or separate groups, such as NO₂⁻ or VO₄³⁻, hold them.", "The DFT code gives the quasiparticle levels, and our own scripts extrapolate them in plane waves and k-points and interpolate them onto a denser mesh of k-points.", "Coordinates of k are in the reciprocal axes of the conventional cell."], "structure": {"cell": {"a": 4.222, "b": 5.46, "c": 13.593}, "sites": [["Ba", "2a", 0, 0, 0], ["Mg", "4i", 0, 0, 0.31], ["Se", "2c", 0.5, 0.5, 0], ["Se", "4j", 0.5, 0, 0.1963]], "relaxed_in": "r²SCAN+rVV10", "starting_structure": "a calculated one from the Alexandria database"}, "values": {"band_gap_eV": 3.23, "gap_type": "indirect", "valence_top_at": "Γ", "conduction_bottom_at": "zone-boundary point k = (0, 0, 1)", "least_direct_gap_eV": 3.57, "least_direct_gap_at": "zone-boundary point k = (0, 0, 1)", "numerical_error_eV": 0.07, "quasiparticle_weight_at_valence_top": 0.79, "quasiparticle_weight_at_conduction_bottom": 0.82, "gap_between_the_same_states_in_r²SCAN_eV": 2.02, "gap_between_the_same_states_with_bare_exchange_eV": 8.1, "band_gap_with_spin_orbit_eV": 3.19, "least_direct_gap_with_spin_orbit_eV": 3.55}, "ground_state": {"method": "r²SCAN+rVV10", "program": "dft", "energy_above_hull_meV_per_atom": 34, "band_gap_eV": 1.97, "magnetic_order": "none"}, "notes_on_the_results": {"notes": ["G₀W₀ starts from r²SCAN without rVV10, whose gap on this structure is 2.02 eV.", "On 48 k-points, with the screening and the empty bands cut off at 100 eV, G₀W₀'s gap is an unconverged 2.87 eV. Extrapolating the mesh, from 16 and 48 points, changes that by +0.04 eV. Extrapolating the basis, by runs with harder PAW files and cutoffs of up to 260 eV on a coarser mesh, and by a remainder that is fitted to higher cutoffs in small cells, changes it by +0.32 eV. The numerical error is about ±0.07 eV, mostly from the basis."]}, "run_times": {"this_property": ["G₀W₀@r²SCAN quasiparticle energies with their ground state, 5 runs (6 atoms): from 9 s (2×2×2 k-mesh, 395 bands, 100 eV screening cutoff) to 39 s (2×2×2 k-mesh, 793 bands, 165 eV screening cutoff) on 4 vCPUs, summing to 99 s.", "G₀W₀@r²SCAN quasiparticle energies with their ground state (6 atoms, 2×2×2 k-mesh, 1,530 bands, 260 eV screening cutoff): 18 s on 16 vCPUs (AMD EPYC).", "r²SCAN+rVV10 single point with band energies (6 atoms, 72 k-points, bands at 10 k-points): 7 s on 4 vCPUs (AMD EPYC).", "r²SCAN single point, 2 runs (6 atoms): 9 s (72 k-points) and 12 s (240 k-points) on 4 vCPUs (AMD EPYC).", "r²SCAN single point with band energies, 2 runs (6 atoms, 72 k-points): 6 s (bands at 8 k-points) and 18 s (bands at 78 k-points) on 4 vCPUs (AMD EPYC).", "r²SCAN+SOC single point with band energies (6 atoms, 72 k-points, with a search for the band edges over many further k-points): 36 s on 4 vCPUs (Intel Xeon Platinum 8259CL).", "Together these used 17 vCPU-minutes."]}}